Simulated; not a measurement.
{"formula": "Mn4Nb2O9", "space_group": "Cc", "property": "electric field gradients and quadrupole couplings", "method": {"name": "r²SCAN+U (U = 1.7 eV on Mn)", "program": "dft", "known_error": "In our tests on 74 crystals, none a known magnet or with a U, 83 quadrupole couplings lay typically 10% from the measured ones, but small ones can be far off, and in four salts with nearly degenerate d orbitals Fe's Mössbauer splittings were mostly 1.6 to 3 times too large."}, "notes": ["The gradients are for atoms at rest. Vzz is the tensor's principal value of largest size. A coupling is the size of eQVzz/h, for the isotope's tabulated quadrupole moment Q (Stone, IAEA, INDC(NDS)-0833, 2021). A site's number counts its element's sites in the structure's order.", "The gradients are those of the magnetic state, whose order, uneven filling of the orbitals or slight distortion can give a site a gradient or an asymmetry that the structure's symmetry forbids. Where it makes a site's atoms differ, the largest is given. An NQR line leaves out the hyperfine field of that order, which would split it.", "The remaining notes are on the crystal's structure and ground state.", "In our tests on oxides of divalent Mn or Ni, the gap in r²SCAN with a U was mostly too narrow, by up to 1.8 eV.", "r²SCAN+U can choose the wrong magnetic order, or give one to a crystal that really has none."], "caution": "Some of these results are doubtful; see the notes after them.", "values": {"sites": {"Mn1": {"Vzz_1e21_V_per_m2": 4.88, "asymmetry": 0.3, "isotope": "55Mn", "quadrupole_coupling_size_MHz": 38.9, "highest_NQR_line_MHz": 11.5}, "Mn2": {"Vzz_1e21_V_per_m2": 3.93, "asymmetry": 0.94, "isotope": "55Mn", "quadrupole_coupling_size_MHz": 31.3, "highest_NQR_line_MHz": 8.36}, "Mn3": {"Vzz_1e21_V_per_m2": 2.47, "asymmetry": 0.25, "isotope": "55Mn", "quadrupole_coupling_size_MHz": 19.7, "highest_NQR_line_MHz": 5.85}, "Mn4": {"Vzz_1e21_V_per_m2": 1.8, "asymmetry": 0.24, "isotope": "55Mn", "quadrupole_coupling_size_MHz": 14.4, "highest_NQR_line_MHz": 4.27}, "Nb1": {"Vzz_1e21_V_per_m2": 9.57, "asymmetry": 0.09, "Vzz_axis": "towards a neighbouring O", "isotope": "93Nb", "quadrupole_coupling_size_MHz": 74.1, "highest_NQR_line_MHz": 12.3}, "Nb2": {"Vzz_1e21_V_per_m2": -8.1, "asymmetry": 0.95, "Vzz_axis": "towards a neighbouring O", "isotope": "93Nb", "quadrupole_coupling_size_MHz": 62.7, "highest_NQR_line_MHz": 9.64}, "O1": {"Vzz_1e21_V_per_m2": -2.67, "asymmetry": 0.25, "isotope": "17O", "quadrupole_coupling_size_MHz": 1.66, "highest_NQR_line_MHz": 0.491}, "O2": {"Vzz_1e21_V_per_m2": -2.47, "asymmetry": 0.41, "isotope": "17O", "quadrupole_coupling_size_MHz": 1.53, "highest_NQR_line_MHz": 0.444}, "O3": {"Vzz_1e21_V_per_m2": -2.3, "asymmetry": 0.6, "isotope": "17O", "quadrupole_coupling_size_MHz": 1.42, "highest_NQR_line_MHz": 0.401}, "O4": {"Vzz_1e21_V_per_m2": -2.66, "asymmetry": 0.65, "isotope": "17O", "quadrupole_coupling_size_MHz": 1.65, "highest_NQR_line_MHz": 0.462}, "O5": {"Vzz_1e21_V_per_m2": -1.59, "asymmetry": 0.32, "isotope": "17O", "quadrupole_coupling_size_MHz": 0.985, "highest_NQR_line_MHz": 0.29}, "O6": {"Vzz_1e21_V_per_m2": 1.79, "asymmetry": 0.77, "isotope": "17O", "quadrupole_coupling_size_MHz": 1.11, "highest_NQR_line_MHz": 0.305}, "O7": {"Vzz_1e21_V_per_m2": -1.41, "asymmetry": 0.99, "isotope": "17O", "quadrupole_coupling_size_MHz": 0.874, "highest_NQR_line_MHz": 0.232}, "O8": {"Vzz_1e21_V_per_m2": -2.45, "asymmetry": 0.68, "isotope": "17O", "quadrupole_coupling_size_MHz": 1.52, "highest_NQR_line_MHz": 0.423}, "O9": {"Vzz_1e21_V_per_m2": -2.6, "asymmetry": 0.18, "isotope": "17O", "quadrupole_coupling_size_MHz": 1.61, "highest_NQR_line_MHz": 0.48}}}, "structure": {"cell": {"a": 9.953, "b": 5.321, "c": 13.235, "beta": 92.83}, "sites": [["Mn", "4a", 0, 0.0002, 0], ["Mn", "4a", 0.1691, 0.4868, 0.3365], ["Mn", "4a", 0.201, 0.5073, 0.5764], ["Mn", "4a", 0.3275, 0.0174, 0.67], ["Nb", "4a", 0.0407, 0.0185, 0.7337], ["Nb", "4a", 0.3788, 0.0084, 0.9125], ["O", "4a", 0.0568, 0.3703, 0.4692], ["O", "4a", 0.1252, 0.1445, 0.1174], ["O", "4a", 0.1711, 0.2958, 0.7067], ["O", "4a", 0.2386, 0.1169, 0.3162], ["O", "4a", 0.2967, 0.3154, 0.9425], ["O", "4a", 0.3447, 0.1897, 0.5266], ["O", "4a", 0.3983, 0.3564, 0.1518], ["O", "4a", 0.4667, 0.1923, 0.7771], ["O", "4a", 0.5022, 0.3026, 0.3607]], "relaxed_in": "r²SCAN+U (U = 1.7 eV on Mn)", "starting_structure": "a calculated one from the Materials Project"}, "ground_state": {"method": "r²SCAN+U", "program": "dft", "energy_above_hull_meV_per_atom": 19, "magnetic_order": "antiferromagnetic"}, "notes_on_the_results": {"notes": ["By Löwdin's projections, Nb1's d orbitals hold 3.09 electrons, and dxy + dx²−y² − (dxz + dyz)/2 − dz² is −0.01, with z along the axis of Vzz; Nb2's d orbitals hold 3.10 electrons, and dxy + dx²−y² − (dxz + dyz)/2 − dz² is −0.01, with z along the axis of Vzz. These counts move charge from anions to cations, so they compare only between sites with like neighbours, and to about 0.03 electron. A positive imbalance makes Vzz more positive, but uneven p orbitals, which aren't counted, often outweigh it.", "Where the asymmetry is near 1, Vzz's sign and axis say little.", "The remaining notes are on the crystal's structure and ground state.", "The crystal lies 19 meV per atom above another structure of this formula, a measured one (COD 2002395) in space group P-3c1."]}, "run_times": {"this_property": ["r²SCAN+U single point with electric field gradients (30 atoms, 120 k-points, spin-polarised): 2.4 min on 16 vCPUs (AMD EPYC).", "r²SCAN+U single point (30 atoms, 120 k-points, spin-polarised): 2.5 min on 16 vCPUs (AMD EPYC).", "Together these used 79 vCPU-minutes."]}}